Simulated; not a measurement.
{"formula": "Sr3PdAg2", "space_group": "Pnma", "property": "orbital make-up of the electronic states", "method": {"name": "r²SCAN, with Löwdin's projections of the states", "program": "our DFT code", "known_error": "In our tests on 61 crystals, our DFT code and VASP agreed within 0.05 eV on a centre and 1 point on a share nine times in ten, but another choice of orbitals often changes a share by 10 to 60% of itself, and typically moves a centre by 0.1 eV, or by 0.3 for an early metal's d and 0.7 for a metal's p."}, "notes": ["Our DFT code projects the states on free atoms' orbitals, made orthogonal by Löwdin's method, and our own script averages over energy, so counts and shares are approximate.", "A shell's centre is the mean energy of the middle 80% of its filled states, over all its element's atoms, and its marks are the means around their 10% and 90% points. Its count includes its share of the bonds, so a formally empty shell has one too.", "Energies are from the Fermi level, and states are counted down to −12 eV. A shell may have gaps between its marks, so its centre is a mean and needn't be a level. Weight in a distant band can pull a mark far out, and the centre too.", "Densities of states are of both spins, and are converged to about 5%, except beside narrow peaks and in dips. Those at the Fermi level are averaged over about 0.1 eV, so beside a steep edge they take in its tail.", "The empty d shell of Sr is projected on for the shares, and not for the counts.", "The d shell of Sr is wide enough to take in part of the neighbours' states, so its weight at the Fermi level can be too high."], "caution": "Some of these results are doubtful; see the notes after them.", "structure": {"cell": {"a": 12.888, "b": 4.544, "c": 12.69}, "sites": [["Sr", "4c", 0.051, 0.25, 0.1296], ["Sr", "4c", 0.2257, 0.25, 0.8016], ["Sr", "4c", 0.3852, 0.25, 0.0542], ["Pd", "4c", 0.1237, 0.25, 0.3748], ["Ag", "4c", 0.303, 0.25, 0.4975], ["Ag", "4c", 0.485, 0.25, 0.8113]], "relaxed_in": "r²SCAN", "starting_structure": "a calculated one from the Alexandria database"}, "values": {"filled_shells": {"Pd 4d": {"electrons_per_atom": 9.7, "centre_eV": -2.63, "lower_mark_eV": -3.9, "upper_mark_eV": -2.1}, "Ag 4d": {"electrons_per_atom": 9.9, "centre_eV": -4.93, "lower_mark_eV": -5.2, "upper_mark_eV": -4.5}}, "states_at_the_fermi_level_per_eV_per_atom": 0.48, "mean_states_per_eV_per_atom_in_ranges_from_the_fermi_level": {"−1.5 to 0 eV": 0.4, "−0.3 to 0 eV": 0.53, "0 to 0.3 eV": 0.46, "0 to 1.5 eV": 0.78}, "shares_at_the_fermi_level_percent": {"Sr 4d": 54, "Pd 4d": 4, "Ag 4d": 2, "the rest": 41}, "states_at_the_fermi_level_per_eV_per_atom_of_its_element": {"Sr 4d": 0.52, "Pd 4d": 0.11, "Ag 4d": 0.024}}, "ground_state": {"method": "r²SCAN", "program": "our DFT code", "energy_above_hull_meV_per_atom": 20, "magnetic_order": "none"}, "notes_on_the_results": {"notes": ["Within 1.5 eV of the Fermi level the density of states, per eV and atom and averaged over about 0.1 eV, is highest (1.21) at +1.20 eV. Within 1.5 eV of the Fermi level it is lowest (0.21) at −0.80 eV.", "The rest of the states lies in shells that aren't named, such as most elements' outer s, or in no orbital, as between the atoms. At the Fermi level it is so large that the named shells are a poor description. Most metals' empty p shells aren't projected on, so their neighbours' counts and shares take in part of that weight."]}, "run_times": {"this_property": ["Our DFT code, r²SCAN single point with density of states, 2 runs (24 atoms, 72 k-points, 450-point k-mesh for the density of states): 2.5 to 3.5 min each on 16 vCPUs (Intel Xeon).", "Of these, the runs added for the analysis of the shells (methods run: r²SCAN) used 41 vCPU-minutes.", "Of these, the runs added for the analysis of the Fermi level (methods run: r²SCAN) used 56 vCPU-minutes.", "A calculation may also rest on runs that weren't added for it."]}}